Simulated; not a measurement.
{"formula": "SrScOsO6", "space_group": "P312", "property": "band gap", "method": {"name": "HSE06, without phonons or spin–orbit coupling", "program": "dft", "known_error": "In our one test on a magnet of a 4d or 5d metal HSE06's gap was about 2 eV wider than the measured one, and in 44 magnetic insulators of 3d metals it missed by 0.7 eV on average."}, "notes": ["The least direct gap is taken within one spin.", "HSE06's band edges were sought on its k-mesh, at points where the ground state's bands lie at or near their edges, and where its own levels pointed to a narrower gap. So a place that symmetry doesn't fix is usually taken from those bands, and is only rough.", "HSE06 with spin–orbit coupling isn't set up here for magnets.", "Spin–orbit coupling, which is left out, may change this gap.", "An atomic sphere holds only a third to three quarters of a 4d or 5d ion's spin.", "Coordinates of k are in the reciprocal axes of the conventional cell.", "The remaining notes are on the crystal's structure and ground state.", "The magnetic orders were compared without spin–orbit coupling, which is strong on Os, and can change which is lowest.", "r²SCAN can choose the wrong magnetic order, or give one to a crystal that really has none."], "caution": "Some of these results are doubtful; see the notes after them.", "values": {"band_gap_eV": 1.25, "gap_type": "indirect", "valence_top_at": "L", "conduction_bottom_at": "near k = (0.34, 0, 0)", "least_direct_gap_eV": 1.39, "least_direct_gap_at": "near k = (0.35, −0.05, 0.14)", "band_gap_with_spin_orbit_eV": null, "sizes_of_the_largest_moments_within_atomic_spheres_μB": {"Os": 0.43}}, "structure": {"cell": {"a": 5.299, "c": 5.277}, "sites": [["Sr", "1a", 0, 0, 0], ["Sc", "1d", "1/3", "2/3", 0.5], ["Os", "1f", "2/3", "1/3", 0.5], ["O", "6l", 0.388, 0.029, 0.7028]], "relaxed_in": "r²SCAN", "starting_structure": "a calculated one from the Alexandria database"}, "ground_state": {"method": "r²SCAN", "program": "dft", "energy_above_hull_meV_per_atom": 47, "band_gap_eV": 0.08, "band_gap_with_spin_orbit_eV": 0.0, "magnetic_order": "ferromagnetic", "kind_of_order_is_decided_in_this_method": false}, "notes_on_the_results": {"notes": ["Both edges belong to the majority spin.", "HSE06 can hold up moments and open a false gap in a compound of a 4d or 5d metal that is really a metal, as many ruthenates and molybdates are.", "The remaining notes are on the crystal's structure and ground state.", "The magnetic order is undecided, since the lowest states are too close to rank with confidence.", "A distortion to a lower symmetry strains the crystal by up to 0.9% and shifts atoms by up to 0.03 Å, which is averaged out in the structure that is given."]}, "run_times": {"this_property": ["HSE06 single point with band energies, 3 runs (9 atoms, 4×4×4 k-mesh, spin-polarised): from 80 s (bands at 16 k-points) to 1.7 min (bands at 17 k-points) on 16 vCPUs (Intel Xeon), summing to 4.5 min."]}}